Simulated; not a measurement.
{"conductor": "RuAl (CsCl type)", "boundary": "Σ5 (310)[001] symmetric tilt boundary", "disorientation_deg": 36.9, "guest": "Mg in place of Ru", "series": ["The resistance that guests add to the Σ5 (310)[001] symmetric tilt boundary of RuAl (CsCl type)", "The resistance that Mg adds to conductors' grain boundaries"], "method": "Landauer transmission at zero bias between two semi-infinite perfect crystals, from plane-wave PAW DFT in our DFT code, in r²SCAN, PBEsol and LAK (the meta-GGA of Lebeda, Aschebrock and Kümmel), all on one structure. The junction's potential comes from a slab of 102 atoms, with about 15 Å or more of each crystal, k-points that span 38 Å or more, a Gaussian smearing of 0.1 eV and no search for lower electronic states. Each crystal's potential comes from a bulk run of its own. The plane waves fade out smoothly around 450 eV in r²SCAN, 360 eV in PBEsol and 570 eV in LAK. The conductance per area, G, is averaged over the electrons' energies at 300 K, with the atoms at rest, and is summed over 809 inequivalent k-points in r²SCAN, which the program refined. With G₁ and G₂ the perfect crystals' ballistic conductances, the specific resistance is 1/G − (1/G₁ + 1/G₂)/2, a formula that takes the arriving electrons' directions to be randomised. 1 fΩ m² is 10⁻¹⁵ Ω m². Those sizes and methods are of the cell with 3.55 guests per nm². The clean boundary has the same cutoffs, in its own repeat.", "structure_found_by": "The clean boundary is flat, ordered and at 0 K. 759 trials on interatomic potentials, ranked by the learned potential PET-MAD, proposed its forms, at the crystal's own composition. r²SCAN relaxed the best in a periodic bicrystal, whose boundaries are about 13 Å apart, and this is the lowest that ended soundly, or the simplest that ties with it. It was then set between two perfect crystals at r²SCAN's lattice, which were held at the offset of that bicrystal's grains, and r²SCAN relaxed the 18 Å between them again, in a slab with about 7 Å or more of each. At 1.18 guests per nm², a learned potential proposed the guest's sites, r²SCAN relaxed 7 of them, and the lowest sound one was taken. Each denser cell starts from that site in a smaller repeat, with no new search, so it needn't be the lowest form at its coverage, and whether it would form wasn't calculated. Every cell was relaxed as a bicrystal with guests at one of its two boundaries, whose grains could part and slide, and then between perfect crystals as the clean one was. The guests are an ordered array, and not a random one. The dilute guest had no moment over 0.1 μB, so no cell has spin.", "tests": "On 15 ordered grain boundaries in 11 conductors, 25 Å of each crystal in the slab changed the resistance by at most 0.5%. Relaxing a region about 10 Å thicker around each of those boundaries changed its resistance by at most 2%. As a second code, SIESTA with TBtrans repeated 200 of our smaller ordered boundaries in PBEsol, on the same structures and by the same formula. Of those, 95 had a guest, and 183 were drawn at random. It gave no result on 2 more. Our DFT code's whole resistance differed from SIESTA's by a median 1.3%, and by at most 20%. In seven null tests, in which the guest was the host's own atom in a shaken supercell, the resistance came within 1.5% of the clean boundary's, and our margin for a real change is twice that. Without the refined run, what the guests add in the main method moved by a median 0.2% of the clean boundary's resistance, and by at most 3%, in 51 cells of 19 cases. A null test at copper's coherent twin was then 3.6% off, so without that run the margin is 7% at a boundary that reflects under a tenth.", "lab_check": "We found no usable measurement of what a known amount of an impurity adds to a boundary's resistance. On elemental metals' clean boundaries this method missed its lab check, as in earlier studies, since real polycrystals resisted up to several times as much.", "the_dilute_site": {"about": "In r²SCAN, PBEsol and RPBE, on r²SCAN's structures, scaled to each method's lattice, at a fixed length and at 0 K. A negative energy favours the boundary over the guest's lowest such site in the bulk. In 20 tests, twice the area moved such an energy by about 0.04 eV on average (3 to 6% of the mean size), and by 0.2 eV at most. The lab check above isn't of these energies.", "sort": "in place of Ru", "distance_from_the_boundary's_plane_A": 0.2, "segregation_energy_eV": {"r²SCAN": -1.07, "PBEsol": -1.16, "RPBE": -1.07}}, "by_coverage": [{"guests_per_nm2": 1.18, "guests'_spacing_along_their_rows_and_between_those_A": [8.9, 9.5], "doubts": ["Some of these results are doubtful; see the notes after them."], "results": {"r²SCAN": {"specific_resistance_fOhm_m2": 2.22, "conductance_per_fOhm_m2": 0.335, "perfect_crystal's_ballistic_conductance_per_fOhm_m2": 1.31, "percent_of_channels_reflected": 74.4, "program's_estimate_of_the_k_sum's_error_in_the_conductance_percent": 0.5}, "PBEsol": {"specific_resistance_fOhm_m2": 2.09, "conductance_per_fOhm_m2": 0.3504, "perfect_crystal's_ballistic_conductance_per_fOhm_m2": 1.31, "percent_of_channels_reflected": 73.3, "program's_estimate_of_the_k_sum's_error_in_the_conductance_percent": 0.8}, "LAK": {"specific_resistance_fOhm_m2": 2.38, "conductance_per_fOhm_m2": 0.3176, "perfect_crystal's_ballistic_conductance_per_fOhm_m2": 1.3, "percent_of_channels_reflected": 75.6, "program's_estimate_of_the_k_sum's_error_in_the_conductance_percent": 0.6}}, "clean_boundary's_specific_resistance_fOhm_m2": {"r²SCAN": 2.39, "PBEsol": 2.24, "LAK": 2.57}, "added_resistance_fOhm_m2": {"r²SCAN": -0.17, "PBEsol": -0.15, "LAK": -0.19}, "added_as_percent_of_the_clean": {"r²SCAN": -7, "PBEsol": -7, "LAK": -7}, "agreement": "All 3 methods with a value have it lower the resistance, by 7%.", "in_r²SCAN": {"guest's_neighbours_within_1.25_times_its_shortest_bonds_A": {"Al": [2.5, 2.64, 2.74, 3.0], "Ru": [2.55, 2.56, 2.94, 2.94]}, "widening_over_the_clean_boundary_A": 0.04, "grains'_slide_from_the_start_A": 0.05, "largest_change_in_a_distance_under_3.5_A_from_the_start_A": 0.02, "guest's_Bader_charge_e": 1.58}, "notes_on_the_results": {"doubts": ["In r²SCAN and PBEsol and LAK this cell or the clean one lacks the second, refined self-consistent run, so their difference is less sure.", "In the transmission's longer slab r²SCAN leaves a force of 0.11 eV/Å on a relaxed atom."]}}, {"guests_per_nm2": 3.55, "guests'_spacing_along_their_rows_and_between_those_A": [3.0, 9.4], "doubts": ["Some of these results are doubtful; see the notes after them."], "results": {"r²SCAN": {"specific_resistance_fOhm_m2": 2.16, "conductance_per_fOhm_m2": 0.3419, "perfect_crystal's_ballistic_conductance_per_fOhm_m2": 1.31, "percent_of_channels_reflected": 73.9, "program's_estimate_of_the_k_sum's_error_in_the_conductance_percent": 0.9}, "PBEsol": {"specific_resistance_fOhm_m2": 2.04, "conductance_per_fOhm_m2": 0.3575, "perfect_crystal's_ballistic_conductance_per_fOhm_m2": 1.31, "percent_of_channels_reflected": 72.8, "program's_estimate_of_the_k_sum's_error_in_the_conductance_percent": 0.8}, "LAK": {"specific_resistance_fOhm_m2": 2.32, "conductance_per_fOhm_m2": 0.3237, "perfect_crystal's_ballistic_conductance_per_fOhm_m2": 1.3, "percent_of_channels_reflected": 75.1, "program's_estimate_of_the_k_sum's_error_in_the_conductance_percent": 0.8}}, "clean_boundary's_specific_resistance_fOhm_m2": {"r²SCAN": 2.39, "PBEsol": 2.24, "LAK": 2.57}, "added_resistance_fOhm_m2": {"r²SCAN": -0.23, "PBEsol": -0.21, "LAK": -0.25}, "added_as_percent_of_the_clean": {"r²SCAN": -10, "PBEsol": -9, "LAK": -10}, "agreement": "All 3 methods with a value have it lower the resistance, by 9% to 10%.", "in_r²SCAN": {"guest's_neighbours_within_1.25_times_its_shortest_bonds_A": {"Al": [2.57, 2.69, 2.77, 2.9], "Ru": [2.59, 2.59, 2.93, 2.93], "Mg": [2.98, 2.98]}, "widening_over_the_clean_boundary_A": 0.11, "grains'_slide_from_the_start_A": 0.02, "largest_change_in_a_distance_under_3.5_A_from_the_start_A": 0.23, "guest's_Bader_charge_e": "left out, as the program doubted its basins"}, "notes_on_the_results": {"doubts": ["In r²SCAN and PBEsol and LAK this cell or the clean one lacks the second, refined self-consistent run, so their difference is less sure.", "In the transmission's longer slab r²SCAN leaves a force of 0.11 eV/Å on a relaxed atom."]}}], "the_boundary": {"about": "In r²SCAN, for the clean boundary in the periodic bicrystal. A bond joins unlike atoms within 3.23 Å. An atom is disturbed if its neighbours lie, as a root mean square, over a tenth of the shortest bond from their places in either grain.", "lattice_constants_A": [2.983, 2.983, 2.983], "energy_J_m2": 1.424, "excess_volume_A3_per_A2": 0.25, "repeat's_area_A2": 28.1, "the_boundary's_plane_is": "no mirror or glide plane", "disturbed_atoms_per_nm2": 42.6, "net_bonds_missing_per_nm2": 21.3, "shortest_distances_A": {"bicrystal": {"Al–Al": 2.65, "Al–Ru": 2.41, "Ru–Ru": 2.57}, "bulk": {"Al–Al": 2.98, "Al–Ru": 2.58, "Ru–Ru": 2.98}}}, "structure_at_3.55_guests_per_nm2": {"guest's_place_among_the_atoms_between_counted_from_0": 19, "repeat_in_the_plane_A": [[2.983, 0.0, 0.0], [0.0, 9.4332, 0.0]], "lower_crystal": {"fills_the_heights_below_A": 3.123, "vectors_A": [[2.983, 0.0, 0.0], [0.0, 9.4332, 0.0], [0.0, -2.83, 0.9433]], "atoms_A": [["Ru", -1.49, 6.692, 4.538], ["Al", 0.001, 5.749, 6.425]]}, "atoms_between_A": [["Al", 0.001, 4.797, 3.6], ["Ru", 1.493, 0.086, 3.594], ["Al", 0.001, 1.974, 4.539], ["Ru", 1.493, 6.696, 4.517], ["Al", 0.001, 8.574, 5.497], ["Ru", 1.493, 3.855, 5.494], ["Al", 0.001, 5.777, 6.382], ["Ru", 1.493, 1.034, 6.429], ["Al", 0.001, 2.891, 7.396], ["Ru", 1.493, 7.625, 7.388], ["Ru", 1.493, 4.832, 8.246], ["Al", 0.001, 0.099, 8.302], ["Al", 0.001, 6.599, 9.316], ["Ru", 1.493, 1.992, 9.367], ["Al", 0.001, 3.961, 10.004], ["Ru", 1.493, 8.456, 10.168], ["Al", 0.001, 0.773, 10.994], ["Ru", 1.493, 5.587, 11.394], ["Al", 0.001, 7.699, 11.995], ["Mg", 0.001, 2.883, 12.466], ["Ru", 1.492, 0.436, 13.074], ["Al", 0.001, 5.455, 13.494], ["Ru", 1.492, 3.67, 14.428], ["Al", 0.001, 8.422, 14.557], ["Al", 0.001, 1.696, 15.109], ["Ru", 1.493, 6.512, 15.26], ["Al", 0.001, 4.635, 16.273], ["Ru", 1.492, 9.386, 16.267], ["Ru", 1.493, 2.705, 17.12], ["Al", 0.001, 7.46, 17.18], ["Ru", 1.492, 5.579, 18.131], ["Al", 0.001, 0.873, 18.152], ["Al", 0.001, 3.671, 19.023], ["Ru", 1.493, 8.402, 19.06], ["Al", 0.001, 6.515, 20.011], ["Ru", 1.493, 1.807, 20.013], ["Al", 0.001, 9.345, 20.947], ["Ru", 1.493, 4.62, 20.941]], "upper_crystal": {"fills_the_heights_above_A": 21.418, "vectors_A": [[-2.983, 0.0, 0.0], [0.0, -9.4332, 0.0], [0.0, 2.83, 0.9433]], "atoms_A": [["Ru", 1.493, 2.742, 17.173], ["Al", 0.001, 3.685, 19.06]]}}, "run_times": ["r²SCAN relaxation between two leads, in our DFT code (66 atoms): 15 s on one H200.", "r²SCAN relaxation of a bicrystal and its third vector, in our DFT code (156 atoms): 299 s on 32 vCPUs (AMD EPYC 9755).", "r²SCAN relaxation of a bicrystal and its third vector, in our DFT code (156 atoms): 15 s on one H200.", "r²SCAN relaxation between two leads, in our DFT code, 2 runs (66 to 198 atoms): 38 to 154 s each on 32 vCPUs (AMD EPYC).", "r²SCAN transmission in our DFT code, 2 runs (102 to 306 atoms): 42 to 277 s each on one H100.", "PBEsol transmission in our DFT code (306 atoms): 235 s on one H100.", "LAK transmission in our DFT code (306 atoms): 344 s on one H100.", "PBEsol transmission in our DFT code, 2 runs (102 atoms): 696 to 1,775 s each on 32 vCPUs (AMD EPYC 9755, Intel Xeon).", "LAK transmission in our DFT code, 2 runs (102 atoms): 1,128 to 1,624 s each on 32 vCPUs (AMD EPYC 9755, Intel Xeon).", "r²SCAN relaxation of a bicrystal and its third vector, in our DFT code, 2 runs (52 atoms): 48 to 182 s each on 16 vCPUs (AMD EPYC, Intel Xeon Platinum 8259CL).", "r²SCAN transmission in our DFT code (102 atoms): 1,583 s on 32 vCPUs (Intel Xeon)."]}